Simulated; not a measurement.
{"film": "amorphous InGaZnO₄ (cooled at 3 K/ps)", "defect": "an oxygen vacancy", "series": "Oxygen vacancies in amorphous InGaZnO₄ (cooled at 3 K/ps), from site to site", "method": "Plane-wave PAW DFT in our DFT code, at the one k-point (¼, ¼, ¼) and at the film's own fixed lattice. r²SCAN found the structures, with the middle of a smooth cutoff at 330 eV in the searches and then at 540 eV. HSE06, DD-PBE0 and HISS are single points at those structures, at 510 eV. DD-PBE0 has 1/ε∞ = 0.275 of exact exchange, by the film's calculated ε∞, and HISS is a double range-separated hybrid. An even number of electrons was relaxed without spin, and then tested for a lower magnetic state in r²SCAN, but in the hybrids only at saddles with a narrow gap. \"HSE06, relaxed\" is no single point, but has each structure converged again in HSE06. At each charge DFT relaxed starting structures about the site, and for a full shell that stayed there a learned potential proposed more. The lowest form at the site was taken, which needn't be the lowest in the cell. Where hops were searched, it then settled, step by step, into any lower minimum that it reaches with its electrons kept, either over less than 0.2 eV or, if that minimum is no hop away, by a way no higher than its lowest hop. Values are for the settled form unless they say otherwise. A vacancy lies at that O site of the perfect film which is left over when all O are matched to those by the least movement, so it can move while trapped electrons stay on some of the same metals. An ionised one often settles at another site, and its main level then includes that move. Annealing, which wasn't done, would let an ionised one find lower sites and the glass close up further about it, and so raise its levels. A formation energy has the Fermi level at the conduction edge, counts O from ½O₂ and H from ½H₂ at rest, and has Kumagai and Oba's correction for a charge's images. A level (q/q′) is the Fermi level at which those charges tie. Levels are counted from the same method's conduction edge in the perfect cell, with its atoms at rest, so a negative one is in the gap and a positive one in the band. That edge is at Γ, from a 2×2×2 mesh. Electrons that spread over more than a quarter of the atoms are the band's, and give no value. Atoms' shares and charges, lengths and harmonic wavenumbers are r²SCAN's. A free energy adds the ideal gas and three modes for each atom that comes or goes, and no other change in the film's vibrations or edges. To see whether the glass itself had relaxed, each full shell's form was undone, with any missing O put back in the best of up to 25 holes. A form one hop away wasn't, and may include such a gain. It's the end of one of the lowest few hops, and others may end lower. In, Ga and Zn count as bonded to O within 2.65, 2.35 and 2.5 Å, and to H within 2.45, 2.2 and 2.25. A bond to O is broken or made if it passes that by 0.15 Å on both sides. Coordinates are in Å from the O, the vacant site, the H or the middle of two H.", "film's_making": "The film is modelled by 8 cubic, periodic and stoichiometric cells of 168 atoms, with no surface and no hydrogen of their own. A learned potential cooled each from a melt, at 3 K/ps from 1,900 to 700 K, at no pressure. r²SCAN relaxed the cells to zero pressure, though a cube keeps a shear stress of about 1 GPa, and aged them: it put a vacancy (neutral, and +2) or a proton at each O, or a hydride beside each metal atom, relaxed, undid that and relaxed again, and kept any form that was over 0.04 eV lower with no O–O or metal–metal bond. A wider search can still find lower ones. A sputtered or ALD film isn't made so, and its structure may differ.", "known_errors": "At 34 sites r²SCAN's search was repeated with twice the effort and another seed. Of their 60 forms, 49 kept their energy within 0.05 eV. Seven came out lower, by up to 0.4 eV (about 30% of r²SCAN's gap), and four higher, by up to 0.75. Forms in five compositions were relaxed again in cells eight times as large, in r²SCAN at the lower cutoff and with no new search. Some bare vacancies then gave their electrons to the band, and fell by 0.4 to 1.5 eV (30% of r²SCAN's gap or more), so the small cell can hold forms that a film wouldn't. They were all three neutral ones whose filled level lay within 0.3 eV of the conduction edge, three of 13 from there to 0.7, and seven of nine at +1 within 0.6, but none of 13 deeper forms. With electrons kept at the defect, 39 levels moved by 0.05 eV (root mean square; 4% of that gap), and 81 formation energies by 0.06, but 20 others, in which more than five atoms move over 0.5 Å, by 0.18 (15%). At the same structures, 16 r²SCAN levels differed in VASP by 0.04 eV, and 40 formation energies by 0.07 (root mean squares; 3 and 5% of the gap). From each method's conduction edge, 29 levels lay on average 0.57 eV higher in r²SCAN than in the RPA with G₀W₀'s edge, and 0.40 higher in HSE06 (19 and 14% of G₀W₀'s gap). DD-PBE0's and HISS's differed from the RPA's by 2 and 5% of it (root mean squares), though their gaps are 17% wider. Where the ionised vacancy barely stays at its site, how far it settles depends on the search. ", "lab_check": "We found no measured thermodynamic level or formation energy of this defect in an amorphous film, so those and their trends with composition are unchecked. In crystalline ZnO, each method makes the vacancy deep, with no stable +1 charge, as is observed. Its filled level's depth there was 32% (1.0 eV) less than its absorption peak's energy in HSE06, which misses our bar of 0.8 eV, and 9 to 11% less in DD-PBE0 and HISS. With no bar set, 53 neutral vacancies' filled levels in amorphous InGaZnO₄ were compared with the mean optical depths of states in two sorts of transistor, which were put down to vacancies only by comparison with DFT. On average HSE06's were 17 and 31% too shallow, DD-PBE0's 36 and 13% too deep, and HISS's within 15%. HSE06's gap of amorphous InGaZnO₄ is 21% under measured ones, and DD-PBE0's and HISS's are 8 to 9% over.", "cell": {"atoms": "In24 Ga24 Zn24 O96", "side_Å": 12.9, "film's_density_g/cm³": 5.88}, "site": "cell 7, site 114 (In3Zn), an O that was chosen at random, apart from its cell's others", "that_O_in_the_perfect_film": {"its_metals_(and_how_many_O_each_has)": "Zn at 1.98 Å (4 O), In at 2.15 Å (7 O), In at 2.17 Å (6 O), In at 2.19 Å (5 O)", "Bader_charge_e": -1.29, "electron's_potential_energy_over_the_mean_at_O_eV": 0.35, "atoms_within_3.5_Å_xyz": "O 0.00 0.00 0.00; Zn -0.62 -1.87 0.20; In 1.83 -0.41 -1.05; In -0.60 0.74 1.95; In -0.85 1.60 -1.23; O -1.88 1.76 0.64; O 0.72 0.74 -2.47; O 1.33 -2.32 0.23; O -1.40 -1.38 2.06; O 2.51 1.63 -0.26; O 1.30 -0.29 2.74; O 0.91 2.25 1.87; Ga 2.39 1.08 1.60; O -3.10 -0.69 -0.46; O 3.18 -0.58 1.00; Ga 2.08 -1.90 1.91"}, "cell's_gap_eV": {"r²SCAN": 1.55, "HSE06": 2.64, "DD-PBE0": 3.58, "HISS": 3.56, "HSE06, relaxed": 2.7}, "calculated_static_permittivity_in_the_correction": 12.8, "charges": [{"charge": "+2", "starting_structures": "26, of which 2 went to another place or bonding", "film's_change": {"furthest_move": "Zn by 0.75 Å", "move_over_0.5_Å": "1 Zn", "bonds_made": "1 In–O and 1 Zn–O"}, "atoms_within_3.5_Å_xyz": "In 1.92 -0.44 -1.05; O 0.43 0.54 -2.19; In -0.59 0.78 2.12; O -1.69 1.63 0.58; O 1.23 -2.15 0.21; In -1.07 1.92 -1.43; Zn -0.68 -2.53 0.54; O -1.33 -1.34 2.02; O 2.45 1.53 -0.26; O 1.28 -0.24 2.73; O 0.91 2.26 1.86; Ga 2.42 1.10 1.63; O -3.07 -0.64 -0.49; O 3.20 -0.59 1.02; Ga 2.11 -1.88 1.92", "formation_energy_eV": {"r²SCAN": 3.08, "HSE06": 3.32, "DD-PBE0": 4.18, "HISS": 4.46, "HSE06, relaxed": 3.39}, "of_which_the_images'_correction_in_r²SCAN_eV": 0.46, "a_lower_form_one_hop_away": {"hop": "the vacancy moves", "barrier_in_r²SCAN_eV": 0.8, "formation_energy_eV": {"r²SCAN": 2.57, "HSE06": 2.76, "DD-PBE0": 3.58, "HISS": 3.65, "HSE06, relaxed": 2.84}}}, {"charge": "+1", "starting_structures": "4, of which 4 gave electrons to the conduction band", "no_form": "r²SCAN found none here, and the hybrids weren't tried."}, {"charge": "0", "starting_structures": "39, of which 24 gave electrons to the conduction band", "trapped_electrons": {"of_the_highest_filled_level": "In with 4 O has 22% (and gains 0.69 e), In with 5 O has 11% (and gains 0.28 e)", "closest_of_those_metals": "In–In at 3.26 Å, against 4.03 in the perfect film"}, "film's_change": {"furthest_move": "O by 0.81 Å", "move_over_0.5_Å": "2 O, 1 Zn and 2 In", "bonds_broken": "2 In–O, 1 Ga–O and 1 Zn–O", "bonds_made": "1 In–O and 4 Zn–O"}, "atoms_within_3.5_Å_xyz": "In 1.08 -0.38 -0.83; In -0.53 0.64 1.82; O -1.79 1.75 0.56; O 0.30 0.81 -2.42; O 2.35 1.34 -0.26; O 1.26 -2.38 0.32; In -1.16 2.00 -1.43; Zn -0.68 -2.57 0.60; O -1.40 -1.46 2.08; O 0.97 2.17 1.90; Ga 2.43 0.95 1.64; O 1.33 -0.35 2.78; O -3.06 -0.62 -0.47; O 1.93 -1.71 -2.31", "trapped_electrons'_Kohn–Sham_level_eV": {"r²SCAN": -0.15, "HSE06": -0.53, "DD-PBE0": -1.3, "HISS": -0.83, "HSE06, relaxed": -0.82}, "formation_energy_eV": {"r²SCAN": 4.15, "HSE06": 3.91, "DD-PBE0": 4.0, "HISS": 4.39, "HSE06, relaxed": 3.89}}], "level_(+2/0)_from_the_conduction_edge_eV": {"r²SCAN": 0.54, "HSE06": 0.3, "DD-PBE0": -0.09, "HISS": -0.03, "HSE06, relaxed": 0.25}, "that_level_with_the_lower_forms_one_hop_away_eV": {"r²SCAN": 0.79, "HSE06": 0.58, "DD-PBE0": 0.21, "HISS": 0.37, "HSE06, relaxed": 0.53}, "stable_charge_at_the_conduction_edge,_before_any_hop": {"r²SCAN": "+2", "HSE06": "+2", "DD-PBE0": "0", "HISS": "0", "HSE06, relaxed": "+2"}, "those_methods_agree_on_it": false, "notes": ["At charge 0, in r²SCAN, the highest filled level lies over the conduction edge or within 0.3 eV of it, so in a larger cell the band may take its electrons.", "At charge 0, r²SCAN's search found a way under 0.2 eV high on which it gives electrons to the conduction band.", "In DD-PBE0 and HISS, the other charge is the stable one after that hop."], "note_on_the_runs": "A run of rough relaxations has up to four, with the time of all and the steps of the longest.", "run_times": ["rough r²SCAN relaxations of a search, in our DFT code, 29 runs (167 to 168 atoms): 84 to 650 s each on 8 vCPUs (AMD EPYC, Intel Xeon).", "relaxations with a learned potential, and not DFT, 2 runs (167 atoms): 8 s each on one shared H100.", "r²SCAN relaxation and single point, in our DFT code, 3 runs (167 to 168 atoms): 172 to 181 s each on 8 vCPUs (AMD EPYC).", "single points in HSE06, DD-PBE0, HISS, with the search for lower states, in our DFT code, 3 runs (167 to 168 atoms): 42 to 48 s each on one H200.", "HSE06 relaxation and single point, in our DFT code, 3 runs (167 to 168 atoms): 24 to 33 s each on one H200.", "rough r²SCAN relaxations of a search, in our DFT code (167 atoms): 357 s on 4 vCPUs (Intel Xeon).", "the molecule O₂ in each method, in our DFT code (2 atoms): 256 s on 8 vCPUs (AMD EPYC).", "r²SCAN force constants by finite differences, in our DFT code (168 atoms): 211 s on 8 vCPUs (AMD EPYC).", "single points in r²SCAN, HSE06, DD-PBE0, HISS, with the search for lower states, in our DFT code (168 atoms): 124 s on one H200.", "single points in HSE06, with the search for lower states, in our DFT code (168 atoms): 36 s on one H200."]}